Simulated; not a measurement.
{"formula": "BaPd2SnSb", "space_group": "P4/nmm", "property": "Bader charges", "method": {"name": "r²SCAN, with Bader's analysis of the density", "program": "our DFT code", "known_error": "In our tests on over 100 crystals, our DFT code's and VASP's mean charges of an element differed by 0.01 e in the median, and by about 0.3 e at most, in perchlorates, where our DFT code's match a calculation with all the electrons."}, "notes": ["A Bader charge is not an oxidation state: in a salt it's usually smaller, and in an alloy it also counts how the atoms share the space.", "Our own script averages the atoms' charges, and gives any maximum of the density on a bond between two like atoms of a non-metal or metalloid to those atoms.", "Electrons between the atoms, as in an electride, count as an atom's unless the density has a maximum there.", "The values leave out spin–orbit coupling."], "caution": "The crystal's structure or ground state is in some doubt; see the notes after the results.", "values": {"mean_charges_e": {"Ba": 1.3, "Pd": -0.71, "Sn": 0.19, "Sb": -0.07}, "mean_basin_volumes_Å3": {"Ba": 26.2, "Pd": 23.4, "Sn": 24.6, "Sb": 26.1}}, "structure": {"origin_choice": 2, "cell": {"a": 4.866, "c": 10.445}, "sites": [["Ba", "2c", 0.25, 0.25, 0.2508], ["Pd", "2a", 0.75, 0.25, 0], ["Pd", "2c", 0.25, 0.25, 0.6219], ["Sn", "2c", 0.25, 0.25, 0.8873], ["Sb", "2b", 0.75, 0.25, 0.5]], "relaxed_in": "r²SCAN", "starting_structure": "a calculated one from the Open Quantum Materials Database"}, "ground_state": {"method": "r²SCAN", "program": "our DFT code", "energy_above_hull_meV_per_atom": 40, "magnetic_order": "none"}, "notes_on_the_results": {"notes": ["The remaining notes are on the crystal's structure and ground state.", "The crystal lies 40 meV per atom above another structure of this formula, one from OQMD in space group P2_1/m."]}, "run_times": {"this_property": ["Our DFT code, r²SCAN single point with Bader charges (10 atoms, 384 k-points): 94 s on 4 vCPUs (Intel Xeon)."]}}